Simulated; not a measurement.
{"formula": "Tl2Sn3Se6", "space_group": "C2/m", "property": "relaxed structure and formation energy", "method": {"name": "r²SCAN+rVV10", "program": "our DFT code"}, "notes": ["A learned potential took the relaxation's first steps, and DFT finished it. No distortion of lower symmetry was looked for, except any that an order of spins or orbitals brings, so the crystal may be unstable against one.", "The values with spin–orbit coupling rest on a further run, with no atom moved. All the others leave it out. In our tests on six compounds, our DFT code and VASP differed by 0.01 eV per atom on average in the coupling's effect on the formation energy.", "The hull is built from a list of measured and predicted phases of these elements, in the same method. Most of those were relaxed by a learned potential and then loosely by DFT, which in a few left the potential's cell as it was.", "Without spin–orbit coupling, which lowers free atoms of Tl, Pb, Bi and Po, the cohesive energy is too high.", "The states at the Fermi level are averaged over about 0.1 eV.", "A label such as Sn1 counts that element's sites, in the structure's order.", "The formation energy is relative to hcp Tl, grey Sn and trigonal Se.", "Our list of phases has no other structure of this formula, so none was compared."], "structure": {"cell": {"a": 6.808, "b": 11.975, "c": 8.038, "beta": 107.55}, "sites": [["Tl", "4g", 0, 0.1675, 0], ["Sn", "2c", 0, 0, 0.5], ["Sn", "4h", 0, 0.3314, 0.5], ["Se", "4i", 0.2592, 0, 0.2903], ["Se", "8j", 0.2406, 0.1609, 0.7102]], "relaxed_in": "r²SCAN+rVV10", "before_relaxation": {"source": "a calculated one from the Alexandria database", "space_group": "C2/m", "cell": {"a": 6.946, "b": 12.144, "c": 8.195, "beta": 107.4}, "sites": [["Tl", "4g", 0, 0.1682, 0], ["Sn", "2c", 0, 0, 0.5], ["Sn", "4h", 0, 0.3308, 0.5], ["Se", "4i", 0.2538, 0, 0.2933], ["Se", "8j", 0.237, 0.1601, 0.7073]]}}, "values": {"formation_energy_eV_per_atom": -0.428, "energy_above_hull_meV_per_atom": 43, "cohesive_energy_eV_per_atom": 3.27, "band_gap_eV": 0.0, "states_at_fermi_level_per_eV_per_atom": 0.53, "unenhanced_sommerfeld_coefficient_mJ_per_K2_per_mol_of_atoms": 1.26, "density_g_per_cm3": 6.58, "volume_Å3_per_atom": 28.4, "magnetic_order": "none", "formation_energy_with_spin_orbit_eV_per_atom": -0.402, "band_gap_with_spin_orbit_eV": 0.0, "states_at_fermi_level_with_spin_orbit_per_eV_per_atom": 0.52, "dimensions_of_bonding": 3, "is_polar": false, "nearest_neighbours_Å": {"Sn–Se": 2.75, "Tl–Se": 3.18}, "neighbours": {"Tl": "6 Se (2 at 3.18, 2 at 3.21 and 2 at 3.23 Å) [TlSe₆ octahedron, angles 75 to 105°]", "Sn1": "6 Se (4 at 2.75 and 2 at 2.78 Å) [SnSe₆ octahedron]", "Sn2": "6 Se (2 at 2.79, 2 at 2.82 and 2 at 2.83 Å) [SnSe₆ octahedron]", "Se1": "3 Sn (1 at 2.78 and 2 at 2.82 Å) and 2 Tl at 3.18 Å", "Se2": "3 Sn (1 at 2.75, 1 at 2.79 and 1 at 2.83 Å) and 2 Tl at 3.21 and 3.23 Å"}, "shortest_distances_of_other_pairs_Å": {"Sn–Sn": 3.92, "Tl–Tl": 3.94}, "lowest_mixture_of_other_formulas": [{"formula": "Tl2SnSe3", "space_group": "Pnma", "share_of_atoms": 0.545, "formation_energy_eV_per_atom": -0.482, "structure_is_from": "the Materials Project"}, {"formula": "SnSe2", "space_group": "P-3m1", "share_of_atoms": 0.273, "formation_energy_eV_per_atom": -0.443, "structure_is_from": "the Materials Project"}, {"formula": "SnSe", "space_group": "Pnma", "share_of_atoms": 0.182, "formation_energy_eV_per_atom": -0.478, "structure_is_from": "the Materials Project"}], "energy_above_that_mixture_meV_per_atom": 43}, "notes_on_the_results": {"notes": ["Through its 6 Se, Tl shares edges with 3 Tl and 6 Sn, and corners with 6 Sn. Through its 6 Se, each Sn shares edges with 4 Tl and 6 Sn, and corners with 4 Tl.", "The relaxed crystal is itself among the listed phases, one from Alexandria.", "No moments survive from a start with parallel spins."], "on_the_method": {"known_error": "On compounds with a large volume per atom in our tests, it missed measured formation enthalpies by 0.06 eV per atom and volumes by 1.7% on average. Its competing phases and elements may have used any of our builds. Put on one zero, their energies agreed within 0.13 meV per atom in nine of ten, but about one magnetic run in fifty ended in another state."}}, "run_times": {"relaxation_and_ground_state": ["The learned potential PET-MAD, first guess at the structure, which DFT may not use (11 atoms): 14 s on 4 vCPUs (AMD EPYC).", "Our DFT code, r²SCAN+rVV10 single point, 2 runs (11 atoms): 18 s (100 k-points, light settings) and 51 s (30 k-points, spin-polarised) on 4 vCPUs (Intel Xeon).", "Our DFT code, r²SCAN+rVV10 single point (11 atoms, 100 k-points, spin-polarised, light settings): 20 s on 16 vCPUs (Intel Xeon).", "Our DFT code, r²SCAN+rVV10 relaxation, 2 runs (11 atoms): 27 s (135 k-points, 8 steps) and 43 s (360 k-points, 6 steps) on 16 vCPUs (Intel Xeon).", "Our DFT code, r²SCAN+rVV10 single point with band energies (11 atoms, 180 k-points, bands at 205 k-points): 22 s on 16 vCPUs (Intel Xeon).", "Our DFT code, r²SCAN+rVV10 single point with density of states (11 atoms, 80 k-points, 640-point k-mesh for the density of states): 14 s on 16 vCPUs (Intel Xeon).", "Our DFT code, r²SCAN+rVV10+SOC single point with density of states (11 atoms, 80 k-points, 640-point k-mesh for the density of states): 45 s on 16 vCPUs (Intel Xeon).", "Together these used 51 vCPU-minutes."]}}